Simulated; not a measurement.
{"defect": "interstitial H", "place": "1.0 Å into the amorphous Al₂O₃ from interface 1, amorphous HfO₂ under amorphous Al₂O₃", "stack": "amorphous HfO₂ on amorphous Al₂O₃", "series": ["interstitial H in a stack of amorphous HfO₂ on amorphous Al₂O₃, by its depth at interface 1, amorphous HfO₂ under amorphous Al₂O₃"], "model": "The clean cell has 250 atoms and is 11.0 × 11.0 Å in the plane. It repeats 12 Å of amorphous HfO₂ and 11 Å of amorphous Al₂O₃, with no vacuum. The periodic stack has 12 Å of amorphous HfO₂ and 11 Å of amorphous Al₂O₃, with two abrupt interfaces and no hydrogen. Both glasses were melted and quenched together, with walls to keep their cations from mixing, on the learned potential NEP89, and then annealed on the learned potential PET-MAD, while a restraint kept the layers from polarising along the normal. This one was chosen from 8 that r²SCAN relaxed, by their energies, gaps, built-in fields and odd coordinations. r²SCAN aged it by keeping whichever of 210 local disturbances lowered it, and relaxed its atoms and its period at a fixed area. It is one model of many possible local structures.", "method": "Plane-wave PAW DFT in our DFT code, with waves that fade out about a cutoff of 510 eV and end at 561, the one k-point (¼, ¼, ¼) and 0.01 eV of Gaussian smearing. The meta-GGA r²SCAN and the screened hybrid HSE06 each relaxed all the atoms, at a fixed lattice. The learned potential PET-MAD, which knows no charge, relaxed 70 starts near this site and proposed 23 forms. Rough neutral single points, and then the relaxed states' orbitals, suggested which charges could be stable with the Fermi level between about -0.2 and 5.6 eV on HSE06's scale below. No charge past ±4 was tried, nor past ±2 in a cell that differs from the clean one only by an O atom or an added H. r²SCAN relaxed the likeliest forms, and some that were built by rule, with the charge +1, 0 or −1. In each charge that it held, it also relaxed any new form among the lowest two that another learned potential found from those forms and 32 or more distortions. That search had two rounds, whose starts and forms are counted together, repeats included. The second had more and other distortions, and handed up to twice as many forms to r²SCAN. HSE06 relaxed the lowest of them and further starts, with the charge +1, 0 or −1. Each charge's lowest state was then solved again, in every functional, with a free spin and a search for lower electronic states. A charge counts only if it stays at the defect. Its periodic images are removed by this study's own solution of Komsa and Pasquarello's model, with a Gaussian charge and a fitted dipole between layers of calculated permittivity, lined up at the far atoms. As a check, HSE06 relaxed each state again in a cell of twice the area, without that search. A layer's band edges are calculated apart, in the same functional on a k-mesh, and lined up by the potential at its inner atoms. They are the bulk material's, and lack a thin layer's confinement, though a monolayer's are those of the lone sheet. A crystal's have r²SCAN's shift from spin–orbit coupling, which nothing else has, and a glass's lie in the tails of its bands. No energy has vibrations or temperature.", "known_errors": "Against 10 measured levels of dangling bonds at Si and SiC under SiO₂, HSE06 was 0.58 eV off on average (28% of the gap). That failed our check, as it did no better between like cases than predicting no change. On Si its +1/0 levels were on average 0.31 eV too low (28%), and its 0/−1 levels 0.13 eV too high (12%). On SiC those of a C adatom over a second-layer C, which may not be the measured centre, were 2.01 eV too high (62%). Against 46 measured levels of main-group defects in bulk crystals, placed in the middle of such stacks' channels, HSE06 gave a value for 43, and was 0.13 eV off on average (7% of the gap). That missed our marks, but beat predicting no change between like cases. Against 24 measured levels of transition metals placed likewise, HSE06 was 0.18 eV off on average (13% of the gap). That passed our check. Against 9 measured levels in insulators, which are less surely assigned, HSE06 gave a value for 7, and was 0.54 eV off on average (8% of the insulator's calculated gap), mostly too low. That missed our marks, but beat predicting no change between like cases. Against 36 measured valence offsets at insulators, HSE06 was 0.73 eV off on average (36% of their size), mostly too low. That missed our marks, but beat predicting no change between like cases. HSE06's isotropic hyperfine couplings were a median of 22% from 9 measured ones. That missed our marks, but beat predicting no change between like cases. This stack's HSE06 barrier for electrons from amorphous HfO₂ into amorphous Al₂O₃, as a mean over its interfaces, is 0.35 eV (126%) under the difference of their measured barriers on Si, and has the opposite sign, so which side's band edge is the higher is probably wrong here. A 4×4 k-mesh moved r²SCAN's formation energies of seven defects by up to 0.03 eV (about 1%) in a stack on Si that is 12 Å wide, and a Si vacancy's by 0.18 eV (about 5%) in one of 11 Å. The search for forms had one round unless the method says two, and it can miss a lower one, above all in a glass. After one round, a harder search put some charge over 0.1 eV lower in r²SCAN in 18 of 70 random defects, by 0.55 eV on average (19% of those formation energies) and up to 1.3. After two, a third round did so in 8 of 50 others, by 0.47 eV on average (23% of those formation energies) and up to 1.0. A state with fewer than two unpaired electrons had our DFT code's light search for lower electronic states, and its standard one lowered none of 180 such states. In 139 defects, VASP's r²SCAN levels on the same structures differed by 0.02 eV on average (0.8% of the first layer's HSE06 gap).", "notes": ["In charge −1 the atoms ended in different forms in HSE06 and r²SCAN, so part of their difference is one of structure.", "In HSE06's charge 0 the H is no atom or hydride, but still a proton on an anion, and each electron beyond charge +1 lies on the stack's own atoms beside it.", "In HSE06 the conduction band of amorphous Al₂O₃ reaches into the gap of amorphous HfO₂, to 5.32 eV, so a level or a Fermi level over that lies in that band."], "conventions": "Edges, levels and orbitals count from each functional's own valence edge of amorphous HfO₂, where that layer comes nearest to the defect. A formation energy has the Fermi level there, and exchanges atoms with H₂ molecules. Atoms keep their numbers in the clean stack. The near atoms' places count from the defect's centre, with z across the layers. Each is at its periodic image nearest that, so a bond may cross the cell's edge. An IAO charge is an atom's charge in our DFT code's intrinsic atomic orbitals. A distortion includes any shift of whole layers against each other, which so small a cell can exaggerate.", "band_edges_eV": {"HSE06": {"amorphous HfO₂": {"valence": 0.0, "conduction": 5.55}, "amorphous Al₂O₃": {"valence": -0.12, "conduction": 5.32}}, "HISS": {"amorphous HfO₂": {"valence": 0.0, "conduction": 6.36}, "amorphous Al₂O₃": {"valence": -0.19, "conduction": 6.31}}, "TASK": {"amorphous HfO₂": {"valence": 0.0, "conduction": 5.32}, "amorphous Al₂O₃": {"valence": -0.06, "conduction": 6.06}}, "r²SCAN": {"amorphous HfO₂": {"valence": 0.0, "conduction": 4.44}, "amorphous Al₂O₃": {"valence": -0.06, "conduction": 4.31}}}, "lowest held charges as the Fermi level rises through the gap of amorphous HfO₂": {"HSE06": ["+1", "−1"], "HISS": ["+1", "−1"], "TASK": ["+1", "−1"], "r²SCAN": ["+1", "−1"]}, "charge_transition_levels": [{"charges": "+1/0", "eV": {"HSE06": 4.98, "HISS": 5.61, "TASK": 4.85, "r²SCAN": 4.19}, "against amorphous HfO₂": {"in the gap": ["HSE06", "HISS", "TASK", "r²SCAN"]}, "in_HSE06": {"both_charges_can_be_the_lowest": false, "mass_weighted_distortion_angstrom_root_u": 11.0, "note": "The two charges differ in their bonds, so the distortion and any relaxation energy include that rebonding, which may have a barrier.", "from the edges of amorphous HfO₂, eV": {"over_valence": 4.98, "under_conduction": 0.57}, "from the edges of amorphous Al₂O₃, eV": {"over_valence": 5.09, "under_conduction": 0.34}, "at the fixed atoms of charge 0": {"vertical_level_eV": 3.27, "relaxation_energy_eV": 1.71}, "eV in a cell of twice the area": 4.95}}, {"charges": "+1/−1", "eV": {"HSE06": 3.73, "HISS": 4.33, "TASK": 3.08, "r²SCAN": 2.89}, "against amorphous HfO₂": {"in the gap": ["HSE06", "HISS", "TASK", "r²SCAN"]}, "in_HSE06": {"both_charges_can_be_the_lowest": true, "mass_weighted_distortion_angstrom_root_u": 10.9, "note": "The two charges differ in their bonds, so the distortion and any relaxation energy include that rebonding, which may have a barrier.", "from the edges of amorphous HfO₂, eV": {"over_valence": 3.73, "under_conduction": 1.82}, "from the edges of amorphous Al₂O₃, eV": {"over_valence": 3.85, "under_conduction": 1.59}, "eV in a cell of twice the area": 3.71}}, {"charges": "0/−1", "eV": {"HSE06": 2.48, "HISS": 3.05, "TASK": 1.32, "r²SCAN": 1.58}, "against amorphous HfO₂": {"in the gap": ["HSE06", "HISS", "TASK", "r²SCAN"]}, "in_HSE06": {"both_charges_can_be_the_lowest": false, "mass_weighted_distortion_angstrom_root_u": 8.5, "note": "The two charges differ in their bonds, so the distortion and any relaxation energy include that rebonding, which may have a barrier.", "from the edges of amorphous HfO₂, eV": {"over_valence": 2.48, "under_conduction": 3.07}, "from the edges of amorphous Al₂O₃, eV": {"over_valence": 2.6, "under_conduction": 2.84}, "at the fixed atoms of charge −1": {"vertical_level_eV": 0.16, "relaxation_energy_eV": 2.32}, "eV in a cell of twice the area": 2.47}}], "U = E(q+1) + E(q−1) − 2E(q), in eV, by q": {"0": {"HSE06": -2.5, "HISS": -2.55, "TASK": -3.53, "r²SCAN": -2.61}}, "charge_states": [{"charge": "+1", "formation_energy_eV": {"HSE06": -3.07, "HISS": -3.65, "r²SCAN": -2.26}, "in_HSE06": {"net_spin_moment_mu_B": 0, "atoms": [{"atom": "H251", "bonds_angstrom": {"O228": 0.984}, "iao_charge": 0.38}, {"atom": "Al131", "bonds_angstrom": {"O82": 1.725, "O88": 1.751, "O247": 1.773, "O118": 1.813}, "bond_angles_degrees": [91.9, 106.8, 110.8, 111.6, 115.6, 120.0], "iao_charge": 1.23, "iao_charge_in_the_clean_stack": 1.29}, {"atom": "O228", "bonds_angstrom": {"H251": 0.984, "Al140": 1.776, "Al124": 1.804}, "bond_angles_degrees": [100.0, 110.3, 135.0], "iao_charge": -0.78, "iao_charge_in_the_clean_stack": -0.92}], "new_bonds_angstrom": {"O118–Al131": 1.81, "O228–H251": 0.98}, "broken_bonds_angstrom": {"Al131–O228": 2.99}, "largest_move_of_a_host_atom_angstrom": {"within 5 Å": 1.21, "beyond": 0.14}, "included_correction_for_periodic_images_eV": 0.05, "near_atoms_angstrom": {"O74": [0.67, -0.21, -0.8], "O220": [-0.9, -0.09, 1.35], "O88": [-1.26, 1.5, -0.88], "Al132": [-1.44, -1.57, 0.44], "Al124": [-1.15, 1.65, 1.03], "Al155": [0.67, -0.8, 2.01], "O178": [0.28, -2.17, 0.77], "Al156": [2.38, 0.24, -0.65], "Hf13": [0.16, 1.09, -2.36], "Hf39": [0.65, -2.09, -1.58], "O245": [2.12, 1.85, 0.19], "O95": [1.28, 0.89, 2.44], "O83": [-0.66, -0.73, -2.9], "O94": [-1.32, -2.6, -1.12], "O244": [-3.13, -0.76, -0.15], "H251": [-3.1, 0.83, 0.45], "O44": [2.31, 0.86, -2.33], "O228": [-2.95, 1.6, 1.03], "Al131": [-2.52, 2.22, -1.86], "O118": [-1.37, 2.53, -3.23], "O82": [-3.78, 1.15, -2.35], "O247": [-3.3, 3.58, -1.04], "Al140": [-4.21, 1.69, 2.28]}}, "change of HSE06's formation energy in a cell of twice the area, eV": 0.02, "higher_forms_without_the_electronic_search": {"HSE06": [{"eV_higher": 0.04, "net_spin_moment_mu_B": 0, "new_bonds_angstrom": {"Hf8–O90": 2.2, "Hf22–O53": 2.28, "Hf22–O103": 2.2, "O115–Al168": 2.04, "O244–H251": 0.98}, "broken_bonds_angstrom": {"Hf8–O82": 3.63, "Hf13–O44": 2.96, "Hf22–O244": 2.94, "Hf40–O226": 2.95}}], "r²SCAN": [{"eV_higher": 0.19, "net_spin_moment_mu_B": 0, "new_bonds_angstrom": {"Hf8–O90": 2.2, "Hf8–O179": 2.82, "Hf22–O53": 2.3, "Hf22–O103": 2.21, "O115–Al168": 2.06, "O244–H251": 0.98}, "broken_bonds_angstrom": {"Hf8–O82": 3.63, "Hf13–O44": 2.94, "Hf22–O244": 2.92, "Hf40–O226": 2.91}}, {"eV_higher": 0.32, "net_spin_moment_mu_B": 0, "new_bonds_angstrom": {"O74–H251": 1.02}}, {"eV_higher": 0.39, "net_spin_moment_mu_B": 0, "new_bonds_angstrom": {"Hf8–O90": 2.31, "O88–H251": 0.97}}, {"eV_higher": 0.61, "net_spin_moment_mu_B": 0, "new_bonds_angstrom": {"Hf8–O90": 2.25, "Hf22–O53": 2.61, "Hf22–O103": 2.74, "O115–Al168": 1.84, "Al130–O178": 2.03, "O244–H251": 0.99}, "broken_bonds_angstrom": {"Hf2–O50": 2.88, "Hf39–O178": 3.18, "Al168–O244": 3.33}}]}}, {"charge": "0", "formation_energy_eV": {"HSE06": 1.91, "HISS": 1.96, "r²SCAN": 1.93}, "in_HSE06": {"net_spin_moment_mu_B": 1, "atoms": [{"atom": "H251", "bonds_angstrom": {"O74": 0.998}, "iao_charge": 0.37}, {"atom": "Hf39", "bonds_angstrom": {"O197": 2.032, "O94": 2.094, "O192": 2.118, "O74": 2.219, "O110": 2.266, "O83": 2.313, "O178": 2.492}, "iao_charge": 1.4, "iao_charge_in_the_clean_stack": 1.58}], "new_bonds_angstrom": {"O74–H251": 1.0}, "largest_move_of_a_host_atom_angstrom": {"within 5 Å": 0.19, "beyond": 0.39}, "hirshfeld_spins": {"Hf39": 0.35, "Hf24": 0.22, "Hf19": 0.08}, "hyperfine_couplings_MHz": [{"atom": "Hf39", "isotope": "Hf-177", "isotropic": 122.9, "principal_values": [107.9, 118.1, 142.6]}, {"atom": "Hf24", "isotope": "Hf-177", "isotropic": 49.1, "principal_values": [40.5, 49.2, 57.7]}, {"atom": "O106", "isotope": "O-17", "isotropic": -23.6, "principal_values": [-34.7, -18.3, -17.8]}, {"atom": "O94", "isotope": "O-17", "isotropic": -9.1, "principal_values": [-19.5, -4.2, -3.5]}], "localised_orbitals": [{"eV": 3.68, "spin": "up", "filling": 1.0, "share_on_the_near_atoms": 0.46, "largest_shares": {"Hf39": 0.29, "Hf24": 0.15, "O106": 0.1, "O94": 0.09}}], "included_correction_for_periodic_images_eV": -0.01, "near_atoms_angstrom": {"H251": [0.0, 0.0, 0.0], "O74": [0.62, -0.19, -0.76], "O220": [-0.81, -0.06, 1.28], "O88": [-1.28, 1.52, -0.83], "Al132": [-1.47, -1.64, 0.51], "O178": [0.28, -2.17, 0.82], "Al155": [0.71, -0.83, 2.09], "Al124": [-1.2, 1.71, 1.11], "Al156": [2.37, 0.27, -0.67], "Hf13": [0.04, 1.19, -2.43], "O245": [2.05, 1.83, 0.25], "Hf39": [0.6, -2.22, -1.66], "O95": [1.29, 0.87, 2.51], "O83": [-0.66, -0.69, -2.86], "O94": [-1.36, -2.58, -1.01], "O244": [-3.11, -0.83, -0.12], "O44": [2.22, 0.9, -2.31], "O110": [2.7, -1.45, -1.31], "O197": [1.42, -3.85, -0.77], "O192": [1.52, -2.06, -3.55]}}, "change of HSE06's formation energy in a cell of twice the area, eV": -0.01, "higher_forms_without_the_electronic_search": {"r²SCAN": [{"eV_higher": 0.22, "net_spin_moment_mu_B": 1, "new_bonds_angstrom": {"O88–H251": 0.97}}, {"eV_higher": 0.61, "net_spin_moment_mu_B": 1, "new_bonds_angstrom": {"Hf9–O94": 2.78, "O94–H251": 0.98}, "broken_bonds_angstrom": {"O94–Al132": 3.65}}]}}, {"charge": "−1", "formation_energy_eV": {"HSE06": 4.39, "HISS": 5.01, "r²SCAN": 3.52}, "in_HSE06": {"net_spin_moment_mu_B": 0, "atoms": [{"atom": "H251", "bonds_angstrom": {"Al168": 1.868, "Hf22": 2.108}, "bond_angles_degrees": [96.2], "iao_charge": -0.28}], "new_bonds_angstrom": {"Hf12–O117": 2.73, "Hf22–H251": 2.11, "O115–Al126": 2.23, "Al168–H251": 1.87}, "largest_move_of_a_host_atom_angstrom": {"within 5 Å": 0.43, "beyond": 0.21}, "localised_orbitals": [{"eV": 0.71, "spin": "both", "filling": 1.0, "share_on_the_near_atoms": 0.85, "largest_shares": {"H251": 0.44, "O244": 0.11}}], "included_correction_for_periodic_images_eV": 0.07, "near_atoms_angstrom": {"O74": [0.6, -0.26, -0.79], "O220": [-0.85, -0.12, 1.43], "Al132": [-1.35, -1.61, 0.44], "O88": [-1.27, 1.54, -0.81], "Al124": [-1.16, 1.6, 1.11], "Al155": [0.71, -0.82, 2.07], "O178": [0.34, -2.2, 0.82], "Al156": [2.3, 0.22, -0.65], "Hf13": [0.03, 1.1, -2.35], "Hf39": [0.69, -2.12, -1.6], "O245": [2.07, 1.82, 0.24], "O244": [-2.8, -0.89, -0.36], "O95": [1.31, 0.87, 2.51], "O83": [-0.66, -0.77, -2.9], "O94": [-1.17, -2.78, -1.1], "O44": [2.21, 0.89, -2.3], "Al168": [-3.95, -1.2, 1.05], "Hf22": [-4.09, -0.96, -1.9], "H251": [-4.93, -0.15, -0.14]}}, "change of HSE06's formation energy in a cell of twice the area, eV": -0.01, "higher_forms_without_the_electronic_search": {"HSE06": [{"eV_higher": 0.05, "net_spin_moment_mu_B": 0, "new_bonds_angstrom": {"Hf9–O94": 2.31, "Hf39–H251": 2.04, "Al132–H251": 1.7}, "broken_bonds_angstrom": {"O94–Al132": 4.01}}], "r²SCAN": [{"eV_higher": 0.19, "net_spin_moment_mu_B": 0, "new_bonds_angstrom": {"Hf22–H251": 2.16, "Al131–H251": 1.87}}, {"eV_higher": 0.26, "net_spin_moment_mu_B": 0, "new_bonds_angstrom": {"O115–Al126": 2.2, "Al124–H251": 1.65, "Al133–O232": 1.95, "Al158–H251": 1.67}, "broken_bonds_angstrom": {"Al124–O232": 2.71}}, {"eV_higher": 0.43, "net_spin_moment_mu_B": 0, "new_bonds_angstrom": {"Hf22–H251": 1.98, "Al131–O244": 1.9, "Al132–H251": 1.69}, "broken_bonds_angstrom": {"Hf2–O50": 2.84, "Al132–O244": 3.33}}, {"eV_higher": 0.65, "net_spin_moment_mu_B": 0, "new_bonds_angstrom": {"Hf13–H251": 1.99, "Hf15–O66": 2.44, "O88–Al158": 1.85, "O115–Al126": 2.19, "Al128–O195": 2.2, "Al131–H251": 1.64, "Al133–O232": 1.91}, "broken_bonds_angstrom": {"O88–Al131": 2.83, "O116–Al123": 2.42, "Al124–O232": 2.88}}, {"eV_higher": 0.71, "net_spin_moment_mu_B": 0, "new_bonds_angstrom": {"Hf8–O90": 2.3, "Hf9–O94": 2.56, "Hf39–H251": 1.98, "O74–Al132": 1.88, "O88–Al132": 1.9, "O115–Al126": 2.2, "Al132–H251": 1.67}, "broken_bonds_angstrom": {"Hf2–O50": 2.86, "Hf39–O83": 2.88, "O94–Al132": 3.78, "Al132–O178": 2.59, "Al132–O190": 3.1}}, {"eV_higher": 1.19, "net_spin_moment_mu_B": 0, "new_bonds_angstrom": {"Hf9–O94": 2.27, "Hf19–O94": 2.43, "Hf22–H251": 1.9, "Hf24–O178": 2.23, "O74–Al155": 1.87, "Al131–O244": 2.14, "Al132–H251": 1.73}, "broken_bonds_angstrom": {"Hf2–O50": 2.97, "Hf13–O74": 3.3, "O94–Al132": 3.89, "Al127–O178": 3.57, "Al155–O178": 3.55}}, {"eV_higher": 2.12, "net_spin_moment_mu_B": 0, "new_bonds_angstrom": {"Hf21–O250": 2.73, "O74–H251": 1.0}}, {"eV_higher": 2.35, "net_spin_moment_mu_B": 0, "new_bonds_angstrom": {"Hf21–O250": 2.69, "O88–H251": 0.97}}]}}], "agreement_of_the_functionals": {"formation_energies_of_one_sign": "3 of 3"}, "run_times": ["r²SCAN relaxation in our DFT code, 32 runs (250 to 251 atoms): 68 to 1,528 s each on 16 vCPUs (AMD EPYC, Intel Xeon).", "search of the defect's forms with the learned potential PET-MAD, 2 runs (251 atoms): 322 to 478 s each on 16 vCPUs (AMD EPYC, Intel Xeon).", "r²SCAN single point with a search for lower states in our DFT code, 4 runs (250 to 251 atoms): 214 to 343 s each on 16 vCPUs (AMD EPYC, Intel Xeon, Intel Xeon 6975P-C).", "r²SCAN rough single points on the proposed forms in our DFT code, 6 runs (251 atoms): 134 to 385 s each on 16 vCPUs (AMD EPYC, AMD EPYC 9755, Intel Xeon).", "relaxations with a learned potential, and not DFT, 6 runs (251 atoms): 7 to 20 s each on one shared H100.", "HSE06 relaxation in our DFT code, 5 runs (250 to 251 atoms): 497 to 955 s each on 16 vCPUs (AMD EPYC, AMD EPYC 9755, Intel Xeon).", "HSE06 single point with a search for lower states in our DFT code (250 atoms): 50 s on one H200.", "HSE06 relaxation in our DFT code (251 atoms): 602 s on 32 vCPUs (AMD EPYC).", "HSE06 single point with a search for lower states in our DFT code, 3 runs (251 atoms): 47 to 49 s each on one H100.", "HISS single point with a search for lower states in our DFT code, 3 runs (251 atoms): 1,131 to 1,844 s each on 32 vCPUs (AMD EPYC, Intel Xeon).", "HISS single point with a search for lower states in our DFT code (250 atoms): 88 s on one H200.", "TASK single point with a search for lower states in our DFT code, 4 runs (250 to 251 atoms): 205 to 774 s each on 16 vCPUs (AMD EPYC, Intel Xeon).", "HSE06 single point with a search for lower states in our DFT code, 2 runs (251 atoms): 1,074 to 3,929 s each on 32 vCPUs (AMD EPYC, Intel Xeon).", "HSE06 relaxation in our DFT code (500 atoms): 27 s on one H200.", "HSE06 relaxation in our DFT code, 3 runs (501 atoms): 62 to 112 s each on one H100."]}